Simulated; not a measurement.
{"subject": "Segregation of As in place of Si to the (101) twin boundary of NiSi (MnP type)", "series": ["Guests in place of Si at the (101) twin boundary of NiSi (MnP type), in which the guest changes", "As in place of Si at the grain boundaries of NiSi (MnP type), in which the boundary changes"], "method": "Plane-wave PAW r²SCAN, at a cutoff of 480 eV, with no spin–orbit coupling, zero-point energy or entropy. The periodic cell has 224 sites and one guest for every 1.01 nm² of the boundary, 10.1 Å from its images. Its size is fixed, and its second boundary, whose atoms are held, is 13.3 Å away. The learned potential PET-MAD proposed forms at the boundary from 50 starts. r²SCAN relaxed 9 of those forms, mostly the likeliest to be lowest. The perfect crystal, in a cell of 96 sites, was searched likewise. Throughout, the perfect crystal included, the guest replaces one Si atom. It may prefer another sort of site, which isn't compared here. The boundary has more symmetry than the whole cell, so some of the forms that were relaxed may be near copies. Only the lowest of any that match is listed. A guest beside a vacancy wasn't tried, and a large one may lie lower there. Relaxations ran to 0.015 eV/Å, looser than the program's default, on 4 k-points with a Gaussian smearing of 0.25 eV. Each energy is a single point on 21 k-points, at a smearing of 0.15 eV, with a search for lower electronic states, extrapolated to no smearing. In those the program solves a few k-points and interpolates to the rest, which isn't its default, and the search's trials take a coarser mesh. The other cells' meshes are about as dense. The other methods are such single points on r²SCAN's lowest structures, scaled to their own volume of NiSi: PBEsol (360 eV, lengths × 0.9978) and RPBE (360 eV, lengths × 1.0162). Neighbours are an element's atoms up to 1.25 times as far as its nearest. A segregation energy is a form's energy less that of the guest's lowest form in the perfect crystal, so a negative one means that the boundary binds it. Whether the guest would dissolve or precipitate isn't tested.", "known_errors": "In our tests on 6 cases in conducting compounds, twice the area moved the lowest segregation energy by 0.03 eV on average (3% of the mean size, and at most 0.05 eV), and the change in the work of separation by 0.02 eV on average (2% of the mean size, and at most 0.03 eV). Harder searches on other potentials found a form over 0.05 eV lower, in the bulk or at the boundary, in 1 of 20 random cases, and on the faces in 1 of 20. The wider cells were of NiAl, RuAl and TiN, the searches were in those, ZrN and TaN, and neither had a silicide or an antisite.", "lab_check": "Too few measurements could be compared to pass or fail our segregation energies in conducting compounds. Against the only one, a loosely measured free energy in NiAl, r²SCAN bound the guest too strongly, by 438% of the measured size.", "clean_boundary": {"method": "r²SCAN", "crystal": "MnP type", "disorientation_deg": 85.01, "energy_J_m2": 0.573, "excess_volume_A": 0.15, "work_of_separation_J_m2": 3.5, "roomiest_hole_radius_A": 2.06, "roomiest_hole_radius_in_the_bulk_A": 1.93, "repeat_in_coincidence_cells": 2, "found_by": "A search of 978 trials on interatomic potentials, ranked by the learned PET-MAD, varied the grains' slide, the boundary's number of atoms and its repeat, at the crystal's composition. r²SCAN relaxed the lowest candidates, and this is the lowest of those that ended soundly, or the simplest that ties with it."}, "in_the_perfect_crystal": [{"form": "in place of Si", "r²SCAN": {"site_without_the_guest": {"neighbours": "6 Ni at a mean 2.34 Å and 4 Si at a mean 2.91 Å", "Voronoi_volume_A3": 12.3}, "guest_to_neighbours_A": {"Ni": [2.29, 2.34, 2.35, 2.39, 2.42, 2.42], "Si": [2.71, 2.71, 3.16, 3.21, 3.34, 3.34, 3.35, 3.35, 3.36, 3.36]}, "guest_Voronoi_volume_A3": 12.9, "largest_move_of_the_host_A": 0.05, "guest_Bader_charge_e": -0.16}}], "at_the_boundary": [{"form": "in place of Si, 0.2 Å from the plane (the roomiest site)", "r²SCAN": {"site_without_the_guest": {"neighbours": "5 Ni at a mean 2.33 Å and 5 Si at a mean 2.96 Å", "Voronoi_volume_A3": 13.5}, "guest_to_neighbours_A": {"Ni": [2.28, 2.38, 2.38, 2.39, 2.39], "Si": [2.77, 2.77, 3.17, 3.21, 3.21, 3.4, 3.4]}, "guest_Voronoi_volume_A3": 14.1, "largest_move_of_the_host_A": 0.13, "guest_Bader_charge_e": -0.08, "segregation_energy_eV": -0.25}}, {"form": "in place of Si, 1.8 Å from the plane", "r²SCAN": {"site_without_the_guest": {"neighbours": "5 Ni at a mean 2.34 Å and 5 Si at a mean 2.83 Å", "Voronoi_volume_A3": 13.4}, "guest_to_neighbours_A": {"Ni": [2.32, 2.33, 2.33, 2.34, 2.47], "Si": [2.72, 2.75, 2.77, 2.99, 3.21, 3.34, 3.36, 3.38]}, "guest_Voronoi_volume_A3": 13.9, "largest_move_of_the_host_A": 0.14, "guest_Bader_charge_e": -0.11, "segregation_energy_eV": -0.18}}, {"form": "in place of Si, 2.6 Å from the plane", "r²SCAN": {"site_without_the_guest": {"neighbours": "6 Ni at a mean 2.32 Å and 5 Si at a mean 2.94 Å", "Voronoi_volume_A3": 12.1}, "guest_to_neighbours_A": {"Ni": [2.28, 2.34, 2.34, 2.37, 2.38, 2.39], "Si": [2.7, 2.7, 3.17, 3.18, 3.19, 3.31, 3.33, 3.36, 3.36]}, "guest_Voronoi_volume_A3": 12.6, "largest_move_of_the_host_A": 0.12, "guest_Bader_charge_e": -0.16, "segregation_energy_eV": -0.09}}, {"form": "in place of Si, 3.3 Å from the plane (the tightest site)", "r²SCAN": {"site_without_the_guest": {"neighbours": "6 Ni at a mean 2.31 Å and 6 Si at a mean 3.03 Å", "Voronoi_volume_A3": 12.0}, "guest_to_neighbours_A": {"Ni": [2.26, 2.29, 2.29, 2.4, 2.4, 2.4], "Si": [2.71, 2.71, 3.12, 3.24, 3.33, 3.34, 3.37, 3.37]}, "guest_Voronoi_volume_A3": 12.5, "largest_move_of_the_host_A": 0.05, "guest_Bader_charge_e": -0.19, "segregation_energy_eV": -0.06}}], "lowest_form": {"segregation_energy_eV": {"r²SCAN": -0.25, "PBEsol": -0.24, "RPBE": -0.25}, "agreement": "The methods agree on the sign. In r²SCAN, PBEsol and RPBE the boundary binds the guest. They span 0.01 eV, or 4% of the largest."}, "cohesion": {"method": "The cell is parted at the weakest cut that was found for the clean boundary (others may be as weak) by 13 Å of vacuum, with a dipole correction, and relaxed. The change in the work of separation is the guest's energy on the faces less that in its lowest form at the boundary (Rice and Wang's measure), so a positive one strengthens it and a negative one embrittles it. This is ideal brittle parting, with no plasticity, and it matters only as far as the guest gathers there. r²SCAN relaxed 5 of the potential's forms on the faces.", "lab_check": "Too few measurements could be compared to pass or fail our changes to cohesion in conducting compounds. r²SCAN had the right sign for 0 of 2 guests that mechanical tests find to strengthen NiAl's boundaries, or for 2 of 2 with the guest left where the cut finds it. No other compound was checked.", "doubts": ["Some of these results are doubtful; see the notes after them."], "with_the_guest_in_its_lowest_form_on_or_just_under_either_face": {"form": "in place of Si, 0.3 Å beyond the outermost plane of a face that ends in Ni and Si", "r²SCAN": {"site_without_the_guest": {"neighbours": "5 Ni at a mean 2.30 Å"}, "guest_to_neighbours_A": {"Ni": [2.35, 2.36, 2.36, 2.36, 2.5]}, "largest_move_of_the_host_A": 0.61, "guest_Bader_charge_e": -0.36, "change_in_work_function_eV": 0.05, "segregation_energy_eV": -1.41}, "change_in_work_of_separation_eV_per_guest": {"r²SCAN": -1.16, "PBEsol": -1.03, "RPBE": -1.1}, "at_this_coverage": {"r²SCAN": {"J_m2": -0.18, "percent_of_the_clean_work": -5.3}}, "agreement": "The methods agree on the sign. In r²SCAN, PBEsol and RPBE it lowers the work of separation of the boundary. They span 0.13 eV, or 11% of the largest."}, "with_the_guest_left_where_that_cut_finds_it": {"form": "in place of Si, 0.2 Å beneath the outermost plane of a face that ends in Ni and Si", "r²SCAN": {"site_without_the_guest": {"neighbours": "5 Ni at a mean 2.37 Å and 4 Si at a mean 3.03 Å"}, "guest_off_that_site_A": 0.61, "guest_to_neighbours_A": {"Ni": [2.29, 2.29, 2.73, 2.73], "Si": [2.41]}, "largest_move_of_the_host_A": 0.65, "guest_Bader_charge_e": -0.34, "change_in_work_function_eV": -0.07, "segregation_energy_eV": -1.34}, "change_in_work_of_separation_eV_per_guest": {"r²SCAN": -1.09, "PBEsol": -0.96, "RPBE": -1.01}, "at_this_coverage": {"r²SCAN": {"J_m2": -0.17, "percent_of_the_clean_work": -4.9}}, "agreement": "The methods agree on the sign. In r²SCAN, PBEsol and RPBE it lowers the work of this parting, which isn't the easiest. They span 0.13 eV, or 12% of the largest."}, "notes_on_the_results": {"doubts": ["So its faces are metastable, and the value of a guest that disturbs them is unsure by up to about 1.3 eV."]}}, "structure": {"about": "The lowest form at the boundary, relaxed in r²SCAN, in Å, from the guest outwards. The boundary is normal to z.", "cell": [[6.689, 7.559, 0.0], [-6.689, 7.559, 0.0], [0.0, 0.0, 26.658]], "atoms": "As 0.00 0.00 0.00; Ni 0.00 0.95 2.07; Ni -1.61 0.85 -1.53; Ni 1.61 0.85 -1.53; Ni -1.91 -1.42 -0.13; Ni 1.91 -1.42 -0.13; Si -1.70 -0.66 2.09; Si 1.69 -0.66 2.09; Ni -1.92 2.38 0.55; Ni 1.92 2.38 0.55; Si 0.00 0.57 -3.12; Si -1.68 -1.33 -2.39; Si 1.69 -1.33 -2.39; Ni 0.00 -2.82 -1.61; Si -3.36 0.50 -0.08; Si 3.37 0.50 -0.08; Si 0.00 3.73 0.40; Ni 1.55 -2.95 1.92; Ni -1.55 -2.96 1.93; Si 0.00 -3.87 0.41; Si 1.67 3.16 -1.62; Si -1.67 3.16 -1.62; Ni -3.34 0.93 2.12; Ni 3.34 0.93 2.12; Si -1.67 2.44 2.80; Si 1.68 2.44 2.80; Si 0.00 -0.14 4.08; Ni 0.00 -1.64 -3.93; Si 3.36 0.60 -3.01; Si -3.36 0.60 -3.01; Ni -1.68 2.11 -3.83; Ni 1.68 2.11 -3.83; Ni 3.34 -2.84 -1.70; Ni -3.34 -2.84 -1.70; Si -3.33 -3.28 0.50; Si 3.34 -3.28 0.50; Si 0.00 -3.22 3.54; Ni 0.00 2.13 4.35; Ni -1.69 -1.70 4.27; Ni 1.69 -1.70 4.27; Si 1.66 -4.41 -1.61; Si -1.67 -4.41 -1.61; Ni -4.79 -1.42 -0.14; Ni 4.79 -1.42 -0.14; Ni 0.00 4.76 -1.61; Si 0.00 3.66 -3.63; Ni -1.56 4.61 1.92; Ni 1.56 4.61 1.92; Si -3.35 -0.12 4.11; Si 3.35 -0.12 4.11; Si 0.00 -3.90 -3.64; Ni 0.00 0.60 -5.34; Ni -3.35 -1.61 -3.94; Ni 3.35 -1.61 -3.94; Ni -5.14 0.83 -1.50; Ni 5.15 0.83 -1.50; Si 5.02 -0.64 2.04; Si -5.02 -0.64 2.04; Ni -1.90 -5.20 0.56; Ni 1.91 -5.20 0.56; Si 0.00 4.34 3.53; Si -5.01 -1.33 -2.38; Si 5.02 -1.33 -2.38; Si -3.35 -3.19 3.42; Si 3.35 -3.19 3.42; Si -1.67 -0.98 -5.47; Si 1.67 -0.99 -5.49; Ni -3.34 2.16 4.36; Ni 3.34 2.16 4.36; Ni -1.67 0.52 5.68; Ni 1.67 0.52 5.68; Si 1.68 -5.12 2.80; Si -1.68 -5.12 2.80; Si -3.35 3.67 -3.67; Si 3.35 3.67 -3.67; Ni 3.34 0.60 -5.31; Ni -3.35 0.60 -5.31; Ni -1.67 -3.24 -5.25; Ni 1.67 -3.25 -5.26; Ni 0.00 -3.19 5.77; Si -1.67 2.11 -6.09; Si 1.68 2.10 -6.10; Si -1.67 2.79 5.90; Si 1.67 2.78 5.91; Ni -5.01 -1.69 4.25; Ni 5.02 -1.69 4.25; Ni -1.68 -5.46 -3.83; Ni 1.68 -5.46 -3.83; Ni 0.00 -6.59 2.02; Si -1.68 -1.68 6.53; Si 1.68 -1.69 6.53; Ni 0.00 -5.43 4.36; Ni -1.67 4.31 -5.25; Ni 1.67 4.31 -5.26; Ni 0.00 5.92 -3.93; Ni 0.00 4.37 5.76; Si 0.00 0.24 7.25; Ni 3.35 -3.19 5.73; Ni -3.35 -3.19 5.73; Si 0.00 -0.44 -7.44; Si 0.00 7.47 0.02; Si 5.02 -0.98 -5.48; Si -5.02 -0.99 -5.49; Ni 5.02 0.53 5.68; Ni -5.02 0.52 5.68; Si 0.00 -6.99 -3.11; Si 0.00 -3.53 -6.83; Si -1.67 -4.77 5.90; Si 1.67 -4.78 5.91; Ni 0.00 1.83 -7.67; Si 0.00 4.03 -6.83; Si 3.34 0.25 7.25; Si -3.35 0.25 7.25; Ni -1.67 -2.02 -7.58; Ni 1.68 -2.02 -7.62; Si -3.34 -0.43 -7.43; Si 3.35 -0.43 -7.43; Ni 0.00 -1.96 8.09; Si -1.67 -5.45 -6.09; Si 1.68 -5.45 -6.10; Ni -1.67 1.75 8.00; Si 3.34 -3.52 -6.82; Si -3.35 -3.52 -6.83; Si 5.02 -1.68 6.51; Si -5.02 -1.68 6.52; Ni 1.67 1.76 8.04; Si 0.00 7.43 4.05; Si 0.00 3.34 7.86; Ni -3.34 1.83 -7.66; Ni 3.35 1.83 -7.66; Ni 0.00 -6.96 -5.34; Si 0.00 -4.22 7.87; Ni -3.34 -1.95 8.09; Ni 3.36 -1.95 8.09; Ni 1.67 0.19 -8.98; Ni -1.67 0.22 -8.99; Si -3.34 3.34 7.85; Si 3.34 3.34 7.85; Ni 0.01 0.26 9.52; Ni -1.67 5.54 -7.58; Ni 1.68 5.54 -7.62; Ni 0.00 -5.73 -7.67; Ni 5.02 1.76 8.00; Ni -5.01 1.76 8.04; Si 1.67 2.48 -9.23; Ni 0.00 -3.52 -9.09; Si -1.67 2.48 -9.29; Ni 0.00 5.60 8.09; Si 1.67 -1.31 9.66; Si -1.67 -1.30 9.72; Ni 0.00 4.04 -9.09; Ni 3.34 0.26 9.52; Ni -3.35 0.26 9.52; Si -1.67 -1.98 -9.80; Ni -1.67 -3.56 9.41; Ni 1.68 -3.59 9.40; Si 1.67 -2.02 -9.93; Ni -5.02 0.19 -8.98; Ni 5.02 0.23 -8.99; Si 0.00 -7.31 7.25; Si 0.00 7.12 -7.44; Ni 3.34 -3.52 -9.09; Ni -3.35 -3.52 -9.09; Ni 1.67 3.97 9.40; Ni -1.67 4.00 9.41; Si -1.67 1.80 10.23; Si 0.00 -0.08 -10.53; Si 1.67 1.76 10.35; Si 1.67 -5.08 -9.24; Si -1.67 -5.08 -9.29; Si -5.02 -1.30 9.66; Si 5.02 -1.31 9.72; Si 3.34 -0.08 -10.53; Si -3.35 -0.08 -10.53; Si -1.67 5.58 -9.80; Ni 1.67 1.43 -11.21; Si 1.67 5.54 -9.93; Si 5.02 1.80 10.23; Ni -1.67 1.39 -11.34; Si 0.00 3.70 10.96; Si 0.00 -3.86 10.96; Si -5.02 1.76 10.35; Ni -0.13 -2.25 -11.42; Si 0.00 2.99 -11.29; Si 0.00 -0.79 11.72; Ni -0.13 1.53 11.84; Ni 1.67 -2.35 11.63; Ni 0.00 -7.30 9.52; Si 3.34 3.70 10.96; Si -3.35 3.70 10.96; Ni -3.22 -2.25 -11.42; Ni -1.67 -2.39 11.76; Ni 3.47 -2.25 -11.42; Si -3.34 2.99 -11.29; Si 3.35 2.99 -11.29; Si 0.00 -4.57 -11.29; Si -3.34 -0.79 11.72; Si 3.35 -0.79 11.72; Ni -5.01 1.43 -11.21; Ni -3.22 1.53 11.84; Ni 3.47 1.53 11.84; Ni 5.02 1.39 -11.34; Ni -0.13 5.31 -11.42; Ni 0.27 0.00 -12.77; Ni 1.67 5.21 11.63; Si 0.00 7.48 -10.53; Ni -1.67 5.17 11.76; Si 1.67 -1.92 -12.82; Si -1.67 -1.26 -12.91; Ni 3.08 0.00 -12.77; Ni -3.61 0.00 -12.77; Ni -0.13 -6.03 11.84; Si 1.67 1.86 13.24; Si 0.00 6.77 11.72; Si -1.67 2.52 -13.33; Ni 0.27 3.78 13.20; Ni 0.27 -3.78 13.20; Si 5.02 -1.26 -12.91; Ni 3.08 3.78 13.20; Ni 3.08 -3.78 13.20; Si 1.67 5.64 -12.82; Si -5.02 1.86 13.24; Ni -6.42 0.00 -12.77; Si -1.67 -5.04 -13.33"}, "run_times": ["relaxations with the learned potential PET-MAD, which propose the guest's sites, 3 runs (96 to 224 atoms): 37 to 354 s each on 16 vCPUs (AMD EPYC, Intel Xeon).", "r²SCAN relaxation, 2 runs (96 atoms): 96 to 98 s each on 8 vCPUs (AMD EPYC).", "r²SCAN single point, with a search for lower electronic states, in the DFT code, 2 runs (96 atoms): 336 to 448 s each on 8 vCPUs (AMD EPYC).", "PBEsol stresses of the perfect crystal, for its lattice, in the DFT code (8 atoms): 54 s on 16 vCPUs (AMD EPYC).", "PBEsol single point, with a search for lower electronic states, in the DFT code, 2 runs (96 atoms): 165 to 213 s each on 8 vCPUs (AMD EPYC).", "RPBE stresses of the perfect crystal, for its lattice, in the DFT code (8 atoms): 49 s on 16 vCPUs (AMD EPYC).", "RPBE single point, with a search for lower electronic states, in the DFT code, 2 runs (96 atoms): 156 to 259 s each on 8 vCPUs (AMD EPYC).", "r²SCAN relaxation, 9 runs (224 atoms): 12 to 25 s each on one H200.", "r²SCAN relaxation, 11 runs (224 atoms): 230 to 1,230 s each on 16 vCPUs (AMD EPYC, Intel Xeon).", "r²SCAN single point, with a search for lower electronic states, in the DFT code, 11 runs (224 atoms): 50 to 81 s each on one H200.", "PBEsol single point, with a search for lower electronic states, in the DFT code, 3 runs (224 atoms): 27 to 38 s each on one H200.", "PBEsol single point, with a search for lower electronic states, in the DFT code, 2 runs (224 atoms): 30 to 38 s each on one H100.", "RPBE single point, with a search for lower electronic states, in the DFT code, 5 runs (224 atoms): 27 to 51 s each on one H200.", "r²SCAN relaxation (224 atoms): 20 s on one H100."]}